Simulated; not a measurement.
{"property": "hyperfine couplings of a paramagnetic defect, as ESR and ENDOR would see them", "host": "bulk hexagonal BN", "formula": "BN", "defect": "N on a site of B next to a vacancy of B", "symbol": "N_B–v_B", "charge": -2, "spin_S": "1/2", "method": "Every coupling is calculated by DFT, and not measured, in the plane-wave PAW program VASP 6.6.1 (a patched build), with the tensors as in Szász, Hornos, Marsman and Gali (Phys. Rev. B 88, 075202). Each is under its method's name: the screened hybrid HSE06; DD-PBE0, an unscreened hybrid with a share of 1/ε∞ = 0.262 of exact exchange (with ε∞ from r²SCAN in our DFT code); the meta-GGA r²SCAN; or the GGA PBEsol. With less exact exchange a trapped carrier tends to spread further. The cell has 168 sites, on the measured lattice (Wyckoff, Crystal Structures, volume 1, 1963), with the Γ point alone, a cutoff of 400 eV and the PAW files B and N. The starting structure and the spin came from an earlier search over sites, shapes and spins, in r²SCAN and HSE06 in our DFT code. HSE06 relaxed it at that spin, aiming at forces under 0.05 eV/Å. Each method was then made self-consistent at that one structure and spin, from HSE06's orbitals. The contact term includes VASP's perturbative term for the core's polarisation at B and N, which VASP finds with a GGA's potential in every method. The calculation is scalar-relativistic, with no spin–orbit coupling, and so has no g shift and no orbital term. It has no vibrations either. Nuclear spins, moments and abundances are from EasySpin's table, after Stone (IAEA INDC(NDS)-0658 and 0650).", "lab_check": "For nuclei other than transition-metal guests' own, the method passed its check against 73 measured couplings of 45 centres: HSE06's median error in a coupling's size was 7%, with 65 within 30%. DD-PBE0's was 7%, r²SCAN's 10% and PBEsol's 19%. HSE06's median error in 16 measured quadrupole couplings' sizes was 8%, and 58 of 71 centres had the point group of their source's model. Signs weren't checked, and many of the measured values were read from abstracts or from others' tables. Another 8 measured centres have no finished calculation.", "known_error": "In tests in HSE06 on a few centres, the largest coupling of the atom with the most spin changed by up to 7% in a cell twice as large (5 centres, in SiC, AlN, Si₃N₄ and HfO₂), by up to 3% with a higher cutoff and finer grids (9 centres), and by under 1% when relaxed further (10). In the first two of those tests, weaker couplings changed by up to 11% and 6%. All of those were at the Γ point. For five more centres in smaller cells of InGaZnO₄, In₂O₃ and ZnO, three of them at a mean-value point, the higher cutoff and finer grids changed none by over 4%. In narrower gaps the spin reaches further, and the errors are larger: for Se⁺ in Si, in PBEsol, 512 sites on a mesh changed the nearest Si's coupling by about 20%, and a weaker one by over a factor of two. Each PAW file was tested on a few small radicals or free ions, against all-electron X2C in PySCF in the same functional, with the coupling's operator by our own code. Each isotope below has VASP's error in a for the worst test with s-like spin, and for the worst with pure p or d spin, whose a comes from polarisation alone, where there was such a test. Those errors are percentages of the all-electron HSE06 value, and a positive one lies on the side away from zero. With p or d spin, much of r²SCAN's and PBEsol's difference from HSE06 in a is this error in the core's treatment, so b and the atoms' spins compare the functionals more fairly. The field gradients weren't tested in that way. Quadrupole couplings of B, Zn, Ga, Ge and In may be somewhat off. Searching 61 defects again, with three times the random moves, found a lower state at 7 of their 183 stable charges (4%).", "definitions": "Couplings are for H = S·A·I, with the state's whole spin S, and include the sign of the isotope's magnetic moment. The isotropic part a is the contact term. The axial part b is half of the dipolar principal value of largest size, so an axial tensor has a + 2b along its axis and a − b across it. At g = 2, 28.0 MHz splits a line by 1 mT. Vzz is the electric field gradient's principal value of largest size, and η is |Vxx − Vyy|/|Vzz|. In the methods other than HSE06, b and Vzz are from the principal values whose axes lie nearest to HSE06's. An atom's spin is the net spin, in electrons, of all the space that is nearer to it than to any other atom, so a vacancy's is shared among its neighbours. The parts by angular momentum are those within its PAW sphere, which misses much of a diffuse orbital and can take in some of a neighbour's. Places are in Å from the defect's middle. They and the axes are in the Cartesian frame of the primitive cell below. A small v is a vacancy.", "structure_in_HSE06": {"in_words": "One N lies on a 3-fold site of B, with 3 N at 1.29 to 1.42 Å. A 3-fold site of B is empty, 2.51 Å from the N. Of the host's other atoms, these have drawn together: B–N from 3.33 to 1.63 Å and B–N from 3.33 to 1.64 Å. A host's atom between the sites, with an empty site beside it, has sometimes just swung aside, with its bonds whole.", "atoms_as_element_x_y_z_spin": ["N -1.25 -0.02 -0.05 0.38", "N -0.14 -0.65 0.12 0.28", "N -2.51 -0.68 0.00 0.03", "N -1.24 1.40 -0.07 0.02", "N 1.27 1.65 -0.82 0.00", "N 2.68 -0.78 0.93 0.00", "B 1.26 1.47 -2.45 0.00", "B 2.52 -0.70 2.55 0.00"]}, "spin_on_all_atoms_by_element": {"HSE06": {"B": 0.2, "N": 0.8}, "DD-PBE0": {"B": 0.19, "N": 0.81}, "r²SCAN": {"B": 0.21, "N": 0.79}, "PBEsol": {"B": 0.25, "N": 0.75}}, "isotopes": {"¹⁴N": {"I": "1", "γ/2π_MHz/T": 3.078, "Q_barn": 0.02044, "natural_abundance_percent": 99.632, "tests_on_radicals": {"with s-like spin": {"all_electron_a_in_HSE06_MHz": 127, "VASP's_error_percent": {"HSE06": 2, "r²SCAN": 13, "PBEsol": 5}}, "with pure p spin": {"all_electron_a_in_HSE06_MHz": 26.2, "VASP's_error_percent": {"HSE06": 6, "r²SCAN": 67, "PBEsol": 22}}, "VASP's_error_in_b_in_HSE06_percent": 3}}, "¹¹B": {"I": "3/2", "γ/2π_MHz/T": 13.663, "Q_barn": 0.04059, "natural_abundance_percent": 80.1, "tests_on_radicals": {"with s-like spin": {"all_electron_a_in_HSE06_MHz": 375, "VASP's_error_percent": {"HSE06": 1, "r²SCAN": 2, "PBEsol": 4}}, "with pure p spin": {"all_electron_a_in_HSE06_MHz": -22.0, "VASP's_error_percent": {"HSE06": 99, "r²SCAN": -81, "PBEsol": 5}}, "VASP's_error_in_b_in_HSE06_percent": 2}}}, "about_the_shells": "No symmetry was imposed on the runs. The approximate point group has those of the crystal's operations that keep the nearby atoms within 0.07 Å (0.2 Å in a flexible network, if its bonds match), and the main spins and their couplings within 15%, in HSE06 or on a mesh if one was run. Spins and tensors are averaged over it, since the supercell and its k-point often have less symmetry than the defect. Where they split like nuclei by more than that, the group found is too low. A shell is the nuclei of one element that lie about as far from the defect's middle and whose principal values match within about 5% of the largest, by symmetry or by chance. Its values are their mean, and its place, neighbours and axis are those of one of them. Only the defect's own atoms, those with the most spin and the most strongly coupled are given, and none that lies nearly as close to the defect's image in the next cell. The values are for one frozen structure, whose spin can be gathered on fewer atoms than ESR finds. A real centre that hops or tunnels between like distortions shows their average, and one on another of the host's sites may differ.", "approximate_point_group": "C1", "shells": [{"nucleus": "¹⁴N", "count": 1, "role": "the defect's own and the one with the most spin in HSE06", "place_Å": "-1.25 -0.02 -0.05", "neighbours": "3 N at 1.29 to 1.42 Å", "spin_on_each_atom": {"HSE06": 0.385, "DD-PBE0": 0.387, "r²SCAN": 0.38, "PBEsol": 0.334}, "spin_in_its_sphere_in_HSE06": {"s": 0.017, "p": 0.303}, "isotropic_a_MHz": {"HSE06": 33.1, "DD-PBE0": 33.5, "r²SCAN": 39.8, "PBEsol": 16.9}, "core's_part_of_a_in_HSE06_MHz": -27.2, "axial_b_MHz": {"HSE06": 26.3, "DD-PBE0": 26.5, "r²SCAN": 26.5, "PBEsol": 22.6}, "principal_values_in_HSE06_MHz": [85.7, 6.99, 6.58], "axis_of_b_in_HSE06": "-0.03 0.07 1.00", "quadrupole_coupling_eQVzz/h_MHz": {"HSE06": -6.03, "DD-PBE0": -6.05, "r²SCAN": -6.04, "PBEsol": -5.69}, "η_in_HSE06": 0.39}, {"nucleus": "¹⁴N", "count": 1, "place_Å": "-0.14 -0.65 0.12", "from_the_nearest_atom_with_the_most_spin_Å": 1.29, "neighbours": "1 N at 1.29 Å and 1 B at 1.43 Å", "spin_on_each_atom": {"HSE06": 0.28, "DD-PBE0": 0.282, "r²SCAN": 0.26, "PBEsol": 0.242}, "spin_in_its_sphere_in_HSE06": {"s": 0.005, "p": 0.171}, "isotropic_a_MHz": {"HSE06": 6.43, "DD-PBE0": 6.48, "r²SCAN": 12.9, "PBEsol": 1.42}, "core's_part_of_a_in_HSE06_MHz": -13.7, "axial_b_MHz": {"HSE06": 15.1, "DD-PBE0": 15.2, "r²SCAN": 14.3, "PBEsol": 12.4}, "principal_values_in_HSE06_MHz": [36.6, -9.06, -8.25], "axis_of_b_in_HSE06": "-0.03 0.06 1.00", "quadrupole_coupling_eQVzz/h_MHz": {"HSE06": -5.48, "DD-PBE0": -5.49, "r²SCAN": -5.38, "PBEsol": -5.2}, "η_in_HSE06": 0.65}, {"nucleus": "¹¹B", "count": 1, "place_Å": "-0.04 -2.07 0.15", "from_the_nearest_atom_with_the_most_spin_Å": 2.39, "neighbours": "3 N at 1.43 to 1.48 Å", "spin_on_each_atom": {"HSE06": 0.088, "DD-PBE0": 0.088, "r²SCAN": 0.088, "PBEsol": 0.093}, "spin_in_its_sphere_in_HSE06": {"s": 0.002, "p": 0.043}, "isotropic_a_MHz": {"r²SCAN": 3.34, "PBEsol": -0.45}, "core's_part_of_a_in_HSE06_MHz": -7.99, "axial_b_MHz": {"HSE06": 5.14, "DD-PBE0": 5.12, "r²SCAN": 5.37, "PBEsol": 5.7}, "principal_values_in_HSE06_MHz": [-10.4, 8.33, -3.82], "axis_of_b_in_HSE06": "-0.07 -0.11 0.99", "quadrupole_coupling_eQVzz/h_MHz": {"HSE06": 3.19, "DD-PBE0": 3.22, "r²SCAN": 3.15, "PBEsol": 2.84}, "η_in_HSE06": 0.28}, {"nucleus": "¹⁴N", "count": 1, "place_Å": "-1.24 1.40 -0.07", "from_the_nearest_atom_with_the_most_spin_Å": 1.42, "neighbours": "1 N at 1.42 Å and 2 B at 1.46 to 1.52 Å", "spin_on_each_atom": {"HSE06": 0.024, "DD-PBE0": 0.024, "r²SCAN": 0.027, "PBEsol": 0.032}, "spin_in_its_sphere_in_HSE06": {"s": -0.001, "p": 0.005}, "isotropic_a_MHz": {"HSE06": -3.65, "DD-PBE0": -3.68, "r²SCAN": -2.89, "PBEsol": -3.26}, "core's_part_of_a_in_HSE06_MHz": -0.72, "axial_b_MHz": {"HSE06": 1.82, "DD-PBE0": 1.82, "r²SCAN": 2.04, "PBEsol": 1.73}, "principal_values_in_HSE06_MHz": [-5.69, -5.25, -0.01], "axis_of_b_in_HSE06": "0.03 0.22 0.97", "quadrupole_coupling_eQVzz/h_MHz": {"HSE06": 5.29, "DD-PBE0": 5.3, "r²SCAN": 5.29, "PBEsol": 4.95}, "η_in_HSE06": 0.38}, {"nucleus": "¹¹B", "count": 1, "place_Å": "0.05 2.16 -0.30", "from_the_nearest_atom_with_the_most_spin_Å": 2.55, "neighbours": "3 N at 1.42 to 1.52 Å", "spin_on_each_atom": {"HSE06": 0.023, "DD-PBE0": 0.022, "r²SCAN": 0.025, "PBEsol": 0.03}, "spin_in_its_sphere_in_HSE06": {"s": 0.001, "p": 0.012}, "isotropic_a_MHz": {"HSE06": 2.0, "DD-PBE0": 2.02, "r²SCAN": 2.84, "PBEsol": 2.47}, "core's_part_of_a_in_HSE06_MHz": -2.1, "axial_b_MHz": {"HSE06": -1.1, "DD-PBE0": -1.09, "r²SCAN": -1.13, "PBEsol": -1.33}, "principal_values_in_HSE06_MHz": [4.19, 2.0, -0.2], "quadrupole_coupling_eQVzz/h_MHz": {"HSE06": 3.77, "DD-PBE0": 3.79, "r²SCAN": 3.77, "PBEsol": 3.43}, "η_in_HSE06": 0.46}, {"nucleus": "¹⁴N", "count": 1, "place_Å": "-1.27 -2.87 0.05", "from_the_nearest_atom_with_the_most_spin_Å": 2.85, "neighbours": "3 B at 1.43 to 1.46 Å", "spin_on_each_atom": {"HSE06": 0.031, "DD-PBE0": 0.03, "r²SCAN": 0.03, "PBEsol": 0.033}, "spin_in_its_sphere_in_HSE06": {"s": 0.001, "p": 0.02}, "isotropic_a_MHz": {"HSE06": 0.73, "DD-PBE0": 0.74, "r²SCAN": 1.78, "PBEsol": -0.17}, "core's_part_of_a_in_HSE06_MHz": -1.69, "axial_b_MHz": {"HSE06": 1.69, "DD-PBE0": 1.68, "r²SCAN": 1.64, "PBEsol": 1.72}, "principal_values_in_HSE06_MHz": [4.1, -1.17, -0.74], "axis_of_b_in_HSE06": "-0.08 -0.02 1.00", "quadrupole_coupling_eQVzz/h_MHz": {"HSE06": 0.22, "DD-PBE0": 0.23, "r²SCAN": 0.2, "PBEsol": 0.09}, "η_in_HSE06": 0.84}, {"nucleus": "¹⁴N", "count": 1, "place_Å": "-2.51 -0.68 0.00", "from_the_nearest_atom_with_the_most_spin_Å": 1.42, "neighbours": "1 N at 1.42 Å and 2 B at 1.44 to 1.47 Å", "spin_on_each_atom": {"HSE06": 0.031, "DD-PBE0": 0.031, "r²SCAN": 0.034, "PBEsol": 0.037}, "spin_in_its_sphere_in_HSE06": {"s": -0.001, "p": 0.011}, "isotropic_a_MHz": {"HSE06": -1.64, "DD-PBE0": -1.66, "r²SCAN": -0.42, "PBEsol": -1.8}, "core's_part_of_a_in_HSE06_MHz": -1.2, "axial_b_MHz": {"HSE06": 2.09, "DD-PBE0": 2.08, "r²SCAN": 2.24, "PBEsol": 2.04}, "principal_values_in_HSE06_MHz": [-3.91, -3.54, 2.53], "axis_of_b_in_HSE06": "-0.12 0.02 0.99", "quadrupole_coupling_eQVzz/h_MHz": {"HSE06": 4.86, "DD-PBE0": 4.88, "r²SCAN": 4.82, "PBEsol": 4.53}, "η_in_HSE06": 0.33}, {"nucleus": "¹¹B", "count": 1, "place_Å": "-2.50 -2.14 0.03", "from_the_nearest_atom_with_the_most_spin_Å": 2.46, "neighbours": "3 N at 1.43 to 1.47 Å", "spin_on_each_atom": {"HSE06": 0.005, "DD-PBE0": 0.005, "r²SCAN": 0.006, "PBEsol": 0.009}, "isotropic_a_MHz": {"HSE06": -1.99, "DD-PBE0": -2.0, "r²SCAN": -2.15, "PBEsol": -1.5}, "core's_part_of_a_in_HSE06_MHz": 0.07, "axial_b_MHz": {"HSE06": 0.66, "DD-PBE0": 0.67, "r²SCAN": 0.59, "PBEsol": 0.45}, "principal_values_in_HSE06_MHz": [-2.91, -2.39, -0.66], "axis_of_b_in_HSE06": "0.56 0.83 -0.08", "quadrupole_coupling_eQVzz/h_MHz": {"HSE06": 3.47, "DD-PBE0": 3.49, "r²SCAN": 3.49, "PBEsol": 3.17}, "η_in_HSE06": 0.25}], "agreement_between_methods": {"about": "Each is against HSE06. The overlap is 1 − Σ|s − s′|/Σ(|s| + |s′|) over all atoms, and is 1 where their spins are the same. The counts and the mean are over the shells above that have a principal value of 5 MHz or more in HSE06, and the mean is of the changes' sizes, in the principal value whose axis lies nearest to that of HSE06's largest. DD-PBE0 has nearly HSE06's share of exact exchange in this host, so their agreement is little test.", "DD-PBE0": {"overlap_of_the_atoms'_spins": 1.0, "shells_with_the_same_sign_of_a": "4 of 4", "same_strongest_shell": true, "mean_change_in_the_largest_principal_value_percent": 1}, "r²SCAN": {"overlap_of_the_atoms'_spins": 0.97, "shells_with_the_same_sign_of_a": "3 of 4", "same_strongest_shell": true, "mean_change_in_the_largest_principal_value_percent": 21}, "PBEsol": {"overlap_of_the_atoms'_spins": 0.91, "shells_with_the_same_sign_of_a": "4 of 4", "same_strongest_shell": true, "mean_change_in_the_largest_principal_value_percent": 20}}, "host_crystal": {"space_group": "P6_3/mmc", "primitive_cell_Å": ["2.5040 0.0000 0.0000", "-1.2520 2.1685 0.0000", "0.0000 0.0000 6.6610"], "supercell_matrix": [[-2, 3, -1], [-2, 3, 1], [5, 3, -1]], "nearest_image_Å": 12.8}, "run_times": ["a rough start in PBEsol or PBEsol+U, an HSE06 relaxation, and the couplings in HSE06 and then in the three other methods, in VASP (167 atoms): 1,592 s on 16 vCPUs (Intel Xeon)."]}